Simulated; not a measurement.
{"formula": "InTaO4", "space_group": "P2/c", "property": "the elastic constants, and the bulk, shear and Young's moduli", "method": {"name": "small strains, starting from the crystal as relaxed in r²SCAN+rVV10", "program": "our DFT code", "run_in": "r²SCAN+rVV10", "as_run": ["Our DFT code strained the relaxed crystal, in r²SCAN+rVV10."], "in_general": "The cell is strained slightly along each independent direction, its atoms are relaxed, and the elastic constants are read from the stresses, in the ground state's own method and magnetic order. The moduli are Hill's means for a dense polycrystal at 0 K. They say how a perfect crystal gives at first, and nothing of when it yields or breaks. Our DFT code, VASP or ABINIT gives the forces and stresses, and our own scripts fit the constants to them. Outside our DFT code they also relax the atoms, and they correct VASP's stress for its cutoff."}, "notes": ["Our DFT code strained the relaxed crystal, in r²SCAN+rVV10."], "values": {"bulk_modulus_in_GPa": 193, "shear_modulus_in_GPa": 77, "Young's_modulus_in_GPa": 203}, "structure": {"cell": {"a": 4.832, "b": 5.779, "c": 5.154, "beta": 91.3}, "sites": [["In", "2e", 0, 0.178, 0.25], ["Ta", "2f", 0.5, 0.6741, 0.25], ["O", "4g", 0.2407, 0.1187, 0.5988], ["O", "4g", 0.2846, 0.3979, 0.0628]], "relaxed_in": "r²SCAN+rVV10", "starting_structure": "a measured one from the Crystallography Open Database"}, "notes_on_the_results": {"notes": ["Elastic constants in GPa (atoms relaxed under strains of about 1%, x along a and y in the plane of a and b): C₁₁ = 278, C₁₂ = 163, C₁₃ = 161, C₂₂ = 268, C₂₃ = 119, C₃₃ = 316, C₄₄ = 79.2, C₅₅ = 98.5, C₆₆ = 78.7, C₁₅ = 2.8, C₂₅ = −9.5, C₃₅ = 20.5, C₄₆ = −11.6.", "A polycrystal, by Hill's mean: bulk modulus 193 GPa, shear modulus 76.7 GPa, Young's modulus 203 GPa, Poisson's ratio 0.32."]}, "run_times": {"this_calculation": ["Our DFT code, r²SCAN+rVV10 relaxation in a fixed cell for the elastic constants, 9 runs (12 atoms, 150 k-points): from 9 s (1 step) to 61 s (6 steps) on 16 vCPUs, summing to 5.3 min."]}}